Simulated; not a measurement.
{"formula": "HfZrTiNi2Pd2As4", "space_group": "Pm", "property": "band gap", "method": {"name": "HSE06, without phonons or spin–orbit coupling, but for the values that name the coupling", "program": "dft", "known_error": "In our tests HSE06 closed several narrow gaps, of up to 0.3 eV, and an optical one of 0.75 eV. A zero can also be false where the real crystal has a lower symmetry."}, "structure": {"cell": {"a": 6.377, "b": 3.792, "c": 7.48, "beta": 91.55}, "sites": [["Hf", "1a", 0, 0, 0], ["Zr", "1b", 0.0724, 0.5, 0.3707], ["Ti", "1a", 0.5018, 0, 0.8692], ["Ni", "1a", 0.3944, 0, 0.2421], ["Ni", "1b", 0.6807, 0.5, 0.1256], ["Pd", "1a", 0.8979, 0, 0.6204], ["Pd", "1b", 0.1848, 0.5, 0.7476], ["As", "1a", 0.3322, 0, 0.5537], ["As", "1a", 0.7642, 0, 0.3005], ["As", "1b", 0.3081, 0.5, 0.0689], ["As", "1b", 0.7616, 0.5, 0.8147]], "relaxed_in": "r²SCAN", "starting_structure": "a calculated one from the Open Quantum Materials Database"}, "values": {"band_gap_eV": 0.0, "band_gap_with_spin_orbit_eV": 0.0}, "ground_state": {"method": "r²SCAN", "program": "dft", "energy_above_hull_meV_per_atom": 22, "band_gap_eV": 0.0, "band_gap_with_spin_orbit_eV": 0.0, "magnetic_order": "none"}, "notes_on_the_results": {"notes": ["The valence and conduction bands overlap, by at least 0.40 eV.", "When HSE06 is made self-consistent with spin–orbit coupling, any gap is still under 0.05 eV."]}, "run_times": {"this_property": ["HSE06 single point with band energies (11 atoms, 105 k-points, bands at 14 k-points): 60 s on 16 vCPUs (AMD EPYC).", "HSE06+SOC single point with band energies (11 atoms, 105 k-points, bands at 4 k-points): 4.2 min on 32 vCPUs (AMD EPYC).", "Together these used 2.5 vCPU-hours."]}}